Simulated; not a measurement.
{"series": "Guests making the same hops into vacancies of amorphous Mo₂C, in which only the guest changes", "guest": "Ru", "host": "amorphous Mo₂C", "what": "One Ru atom on a site of Mo, hopping into a vacancy of that site's element beside it. A real glass needn't diffuse by vacancies, which can close up, above all when it's warm.", "method": "Plane-wave PAW DFT in our DFT code, in neutral cells at the host's own lattice, with a Gaussian smearing of 0.1 eV and no vibrational terms. r²SCAN relaxed the atoms to about 0.025 eV/Å, and ran climbing-image elastic bands to 0.06, at the one k-point (¼, ¼, ¼) and without the program's default test that a top has only one unstable direction. Its energies are single points with a search for lower electronic states, on a shifted 2×2×2 mesh, with a smooth cutoff centred on 510 eV, and are extrapolated to no smearing. PBEsol and RPBE have the same structures, scaled to the host's volume in that functional, with no relaxation or search of their own, so a very low barrier can come out negative. They start from r²SCAN's state, or for a foreign guest from V to Ni afresh, with a moment on it.", "search": "The learned potential PET-MAD-S 1.6 tried 24 random vacancies, each with up to three of its nearest like atoms. 24 stayed open at both ends of a hop with a barrier, and each took its easiest such hop. r²SCAN ran 12 of them for the host's own atom, and these are among those that it confirmed. So they aren't a fair sample of all its sites, and probably favour that atom over a guest. A guest starts from that atom's band. The potential also relaxed three bowed paths for it, and r²SCAN ran the lowest that went another way, if that was about as low. Other neighbours' hops, and the vacancy's way back round the guest, weren't tried.", "definitions": "The substitution energy is that of exchanging a host atom for the guest, with both elements as reservoirs. It and the binding count from any lower state to which the host relaxed once its atom was put back (host_settled_by_eV). A vacancy's formation energy is against its own element too. The binding is positive where the guest makes the vacancy cheaper to form. The barrier is the path's top over its start. The activation over the host's own atom is the guest's barrier, less that atom's on the same hop and less the binding. An element's reference is its crystal, relaxed in each functional: hexagonal close-packed Ru; body-centred cubic Mo. A rate is (kT/h) exp(−barrier/kT), with that prefactor assumed, for a guest that is already at the start. It ignores the hop back, and so is no rate of diffusion. Neighbours lie within 0.45 Å of the sum of the two covalent radii. Charges and volumes are Bader's, and are null where the program warned of unstable basins at or beside the guest, and for Be, whose charges proved erratic. Moments are Hirshfeld's, and in a host that is otherwise no magnet a small one on the cell alone may be an artefact. atoms_near lists those within 3.6 Å of the guest, by their x, y and z from it in Å. band is at the one k-point, and gives each image's distance of the guest from its start in Å, and its energy in eV. Of the other bands, an unfinished one was usually stopped as too high, so its top is no saddle, and one to no well ends under 0.05 eV below its top. band's_warnings are the program's own codes. estimated_change_at_a_relaxed_volume_eV comes from the pressures and the bulk modulus, and isn't included in any value.", "lab_check": "This sort of host hasn't been checked. In metallic glasses, changes between guests in the main method's mean activation over the host's own atom missed those in measured activation energies of diffusion by 105% of their size.", "known_errors": "Sites differ, and one guest's barriers in one host scatter by a median 60% of their mean. A missed path leaves a barrier too high. Twice as many bowed paths from another seed moved 48 barriers by a mean of 0.000 eV (0.0% of their mean size). Going from the one k-point to the mesh moved 1309 barriers of voids and vacancies by a mean of 0.05 eV (5% of their mean size), and a 3×3×3 mesh then moved 16 voids' barriers by a mean of 0.02 eV (1% of their mean size). VASP's r²SCAN, on the same structures, differed from 23 barriers by a mean of 0.005 eV (0.5% of their mean size). The test of a top's order left 13 voids' barriers unchanged, 12 of them in metallic glasses. Three more, in trial cells of nitrides, gave no comparison, as the repeat found a lower start. No larger cell was tried.", "the_host": {"cells": "3 periodic cells with no surface, chosen from four or five for a low energy and no strong Bragg peak, though so small a cell can be partly ordered or demixed. Learned potentials quenched them from the melt (NEP89, under 1 GPa, at about 40 and 200 K/ps). The learned PET-MAD-S 1.6 annealed each briefly and kept whichever of 470 or more local disturbances, swaps of unlike atoms among them, lowered it, and r²SCAN relaxed it to about zero stress. Such a glass can still settle further, and a deposited film can be more porous, less pure or crystalline.", "atoms_in_a_cell": {"C": 36, "Mo": 72}, "in_r²SCAN_without_spin": {"density_g_cm3": 9.02, "one_cell's_rough_bulk_modulus_GPa": 280, "states_at_the_Fermi_level_per_eV_and_atom": 0.53, "mean_Bader_charges_e": {"C": -1.48, "Mo": 0.74}}}, "over_the_hops": {"on_Mo_sites": {"substitution_energy_eV": {"count": 4, "mean": {"r²SCAN": 0.25, "PBEsol": 0.26, "RPBE": 0.24}, "r²SCAN's_range": [-0.21, 0.77], "r²SCAN's_standard_error": 0.22, "methods'_agreement_beyond_0.05_eV": {"on_each_member's_sign": {"agree": 3, "disagree": 0, "too_close_to_tell": 1}, "on_each_pair's_order": {"agree": 6, "disagree": 0}}}, "binding_to_the_vacancy_eV": {"count": 4, "mean": {"r²SCAN": 0.15, "PBEsol": 0.13, "RPBE": 0.14}, "r²SCAN's_range": [0.08, 0.19], "r²SCAN's_standard_error": 0.02, "methods'_agreement_beyond_0.05_eV": {"on_each_member's_sign": {"agree": 3, "disagree": 0, "too_close_to_tell": 1}, "on_each_pair's_order": {"agree": 3, "disagree": 0, "too_close_to_tell": 3}}}, "barrier_eV": {"count": 4, "mean": {"r²SCAN": 0.87, "PBEsol": 0.88, "RPBE": 0.83}, "r²SCAN's_range": [0.28, 1.34], "r²SCAN's_standard_error": 0.24, "methods'_agreement_beyond_0.05_eV": {"on_each_member's_sign": {"agree": 4, "disagree": 0}, "on_each_pair's_order": {"agree": 6, "disagree": 0}}}, "activation_over_the_host's_own_atom_eV": {"count": 4, "mean": {"r²SCAN": -0.15, "PBEsol": -0.06, "RPBE": -0.14}, "r²SCAN's_range": [-0.63, 0.3], "r²SCAN's_standard_error": 0.22, "methods'_agreement_beyond_0.05_eV": {"on_each_member's_sign": {"agree": 4, "disagree": 0}, "on_each_pair's_order": {"agree": 6, "disagree": 0}}}}}, "hops": [{"hop": 1, "cell": 1, "between_sites_of": "Mo", "barrier_eV": {"r²SCAN": 0.69, "PBEsol": 0.65, "RPBE": 0.72}, "end_over_start_eV": {"r²SCAN": 0.44, "PBEsol": 0.26, "RPBE": 0.41}, "substitution_energy_eV": {"r²SCAN": 0.03, "PBEsol": 0.02, "RPBE": 0.02}, "binding_to_the_vacancy_eV": {"r²SCAN": 0.08, "PBEsol": 0.04, "RPBE": 0.07}, "activation_over_the_host's_own_atom_eV": {"r²SCAN": 0.3, "PBEsol": 0.37, "RPBE": 0.31}, "barrier_of_the_host's_own_atom_eV": {"r²SCAN": 0.32, "PBEsol": 0.25, "RPBE": 0.34}, "vacancy's_formation_energy_with_no_guest_eV": {"r²SCAN": 1.56, "PBEsol": 1.97, "RPBE": 1.5}, "log10_of_the_hop's_rate_per_s": {"100 °C": {"r²SCAN": 3.5, "PBEsol": 4.1, "RPBE": 3.2, "spread": 0.9}, "400 °C": {"r²SCAN": 8.0, "PBEsol": 8.3, "RPBE": 7.8, "spread": 0.5}}, "in_r²SCAN": {"with_no_vacancy": {"distance_from_the_site_Å": 0.1, "neighbours": {"C": {"count": 2, "shortest_Å": 2.18, "mean_Å": 2.23}, "Mo": {"count": 9, "shortest_Å": 2.56, "mean_Å": 2.76}}, "charge_e": -0.39, "volume_Å³": 16.0, "moment_μB": 0.0}, "at_the_start": {"neighbours": {"C": {"count": 2, "shortest_Å": 2.05, "mean_Å": 2.09}, "Mo": {"count": 9, "shortest_Å": 2.63, "mean_Å": 2.88}}, "charge_e": -0.18, "volume_Å³": 17.0, "moment_μB": 0.0, "atoms_near": "C 0.83 0.90 1.64; C -1.89 -0.95 -0.28; Mo 2.02 -1.69 -0.07; Mo 0.00 1.74 -2.08; Mo -1.55 -0.52 -2.24; Mo -0.63 -2.69 0.28; Mo 0.55 -1.24 2.43; Mo 1.94 2.06 -0.05; Mo 1.84 -0.30 -2.31; Mo -2.38 -0.71 1.69; C -1.51 2.77 -0.98; Mo 2.80 0.25 1.91"}, "at_the_top": {"neighbours": {"C": {"count": 3, "shortest_Å": 1.97, "mean_Å": 2.3}, "Mo": {"count": 10, "shortest_Å": 2.64, "mean_Å": 3.09}}, "charge_e": 0.05, "volume_Å³": 17.4, "moment_μB": 0.0, "atoms_near": "C 1.41 0.14 1.36; C -0.95 1.82 -0.98; Mo 0.54 0.98 -2.39; C -1.67 -1.96 -0.62; Mo -1.92 -1.35 1.45; Mo 2.47 1.35 -0.31; Mo -0.98 -1.28 -2.43; Mo 1.01 -1.94 2.13; Mo 0.25 3.21 -0.13; Mo -0.15 -3.29 -0.04; Mo -2.44 1.04 -2.09; Mo 2.48 -2.30 -0.34; Mo 1.68 2.28 1.96; Mo 0.54 0.49 3.47; C -0.78 -1.20 3.25; C -2.47 1.99 1.58"}, "moving_most_across_the_top": "the guest", "at_the_end": {"neighbours": {"C": {"count": 3, "shortest_Å": 1.95, "mean_Å": 2.16}, "Mo": {"count": 10, "shortest_Å": 2.7, "mean_Å": 3.02}}, "charge_e": 0.12, "volume_Å³": 16.6, "moment_μB": 0.0}, "jump_Å": 2.05, "neighbours_left_behind": 7, "other_atoms_that_moved_over_1_Å": [], "band": [[0.0, 0.0], [0.2, 0.1], [0.5, 0.49], [0.9, 0.63], [1.3, 0.53], [1.8, 0.42], [2.0, 0.35]], "moved_with_spin": false, "rise_in_the_cell's_pressure_from_start_to_top_GPa": -0.85, "estimated_change_at_a_relaxed_volume_eV": {"barrier": -0.04}}}, {"hop": 2, "cell": 1, "between_sites_of": "Mo", "barrier_eV": {"r²SCAN": 1.34, "PBEsol": 1.47, "RPBE": 1.26}, "end_over_start_eV": {"r²SCAN": 0.0, "PBEsol": 0.06, "RPBE": 0.02}, "substitution_energy_eV": {"r²SCAN": 0.77, "PBEsol": 0.83, "RPBE": 0.76}, "binding_to_the_vacancy_eV": {"r²SCAN": 0.19, "PBEsol": 0.24, "RPBE": 0.15}, "activation_over_the_host's_own_atom_eV": {"r²SCAN": -0.41, "PBEsol": -0.33, "RPBE": -0.45}, "barrier_of_the_host's_own_atom_eV": {"r²SCAN": 1.57, "PBEsol": 1.57, "RPBE": 1.57}, "vacancy's_formation_energy_with_no_guest_eV": {"r²SCAN": 2.3, "PBEsol": 2.8, "RPBE": 2.22}, "log10_of_the_hop's_rate_per_s": {"100 °C": {"r²SCAN": -5.3, "PBEsol": -7.0, "RPBE": -4.1, "spread": 2.9}, "400 °C": {"r²SCAN": 3.1, "PBEsol": 2.1, "RPBE": 3.7, "spread": 1.6}}, "in_r²SCAN": {"with_no_vacancy": {"distance_from_the_site_Å": 0.2, "neighbours": {"C": {"count": 3, "shortest_Å": 2.05, "mean_Å": 2.12}, "Mo": {"count": 10, "shortest_Å": 2.74, "mean_Å": 2.88}}, "charge_e": 0.02, "volume_Å³": 14.5, "moment_μB": 0.0}, "at_the_start": {"neighbours": {"C": {"count": 4, "shortest_Å": 2.11, "mean_Å": 2.16}, "Mo": {"count": 10, "shortest_Å": 2.73, "mean_Å": 2.96}}, "charge_e": 0.23, "volume_Å³": 14.4, "moment_μB": 0.0, "atoms_near": "C 1.75 -0.46 1.09; C -1.01 -0.29 1.84; C -1.16 1.69 -0.73; C -0.13 -0.71 -2.10; Mo -1.23 1.97 1.43; Mo -2.08 -0.18 -1.85; Mo 1.33 2.45 0.34; Mo -0.69 -2.52 -1.06; Mo -2.81 -0.25 0.71; Mo 2.93 0.29 -0.50; Mo 1.82 -2.40 -0.04; Mo 0.72 0.88 2.80; Mo 0.65 -1.77 2.47; Mo 1.70 -1.39 -2.62; C 0.02 -3.30 0.96; C 2.49 2.16 -1.31; Mo -1.85 -2.50 1.80"}, "at_the_top": {"neighbours": {"C": {"count": 2, "shortest_Å": 1.96, "mean_Å": 2.0}, "Mo": {"count": 9, "shortest_Å": 2.61, "mean_Å": 3.02}}, "charge_e": 0.14, "volume_Å³": 17.7, "moment_μB": 0.0, "atoms_near": "C -1.29 1.43 0.35; C -0.43 -1.61 -1.20; Mo -2.39 -0.83 -0.64; Mo 1.76 -1.84 -1.31; Mo -1.03 1.33 2.46; Mo 1.44 2.05 1.69; Mo -0.66 -2.94 0.44; C 2.52 1.71 -0.02; Mo 2.93 -0.17 0.82; Mo -1.93 1.77 -1.71; Mo -0.53 -0.70 -3.02; C -0.33 1.35 -2.97; C 1.96 -0.94 2.50; Mo -2.60 -0.71 1.96; C -0.89 -0.77 3.24"}, "moving_most_across_the_top": "the guest", "at_the_end": {"neighbours": {"C": {"count": 3, "shortest_Å": 2.0, "mean_Å": 2.11}, "Mo": {"count": 11, "shortest_Å": 2.74, "mean_Å": 2.95}}, "charge_e": 0.1, "volume_Å³": 15.1, "moment_μB": 0.0}, "jump_Å": 2.94, "neighbours_left_behind": 9, "other_atoms_that_moved_over_1_Å": [], "band": [[0.0, 0.0], [0.2, 0.23], [0.7, 0.8], [1.4, 1.33], [2.0, 0.78], [2.6, 0.25], [2.8, 0.18], [2.9, -0.02]], "moved_with_spin": false, "rise_in_the_cell's_pressure_from_start_to_top_GPa": 0.86, "estimated_change_at_a_relaxed_volume_eV": {"barrier": 0.02}}, "notes_on_the_results": {"doubts": ["At the end, a host atom lies over 1 Å from its place in the hop of the host's own atom."]}}, {"hop": 3, "cell": 2, "between_sites_of": "Mo", "barrier_eV": {"r²SCAN": 1.17, "PBEsol": 1.06, "RPBE": 1.07}, "end_over_start_eV": {"r²SCAN": -0.39, "PBEsol": -0.51, "RPBE": -0.38}, "substitution_energy_eV": {"r²SCAN": -0.21, "PBEsol": -0.2, "RPBE": -0.2}, "binding_to_the_vacancy_eV": {"r²SCAN": 0.17, "PBEsol": 0.12, "RPBE": 0.15}, "activation_over_the_host's_own_atom_eV": {"r²SCAN": 0.15, "PBEsol": 0.25, "RPBE": 0.14}, "barrier_of_the_host's_own_atom_eV": {"r²SCAN": 0.85, "PBEsol": 0.68, "RPBE": 0.78}, "vacancy's_formation_energy_with_no_guest_eV": {"r²SCAN": 2.46, "PBEsol": 2.88, "RPBE": 2.36}, "log10_of_the_hop's_rate_per_s": {"100 °C": {"r²SCAN": -2.9, "PBEsol": -1.4, "RPBE": -1.6, "spread": 1.5}, "400 °C": {"r²SCAN": 4.4, "PBEsol": 5.2, "RPBE": 5.1, "spread": 0.8}}, "in_r²SCAN": {"with_no_vacancy": {"distance_from_the_site_Å": 0.2, "neighbours": {"C": {"count": 2, "shortest_Å": 2.17, "mean_Å": 2.2}, "Mo": {"count": 10, "shortest_Å": 2.49, "mean_Å": 2.81}}, "charge_e": -0.41, "volume_Å³": 15.9, "moment_μB": 0.0}, "at_the_start": {"neighbours": {"C": {"count": 2, "shortest_Å": 2.17, "mean_Å": 2.19}, "Mo": {"count": 9, "shortest_Å": 2.46, "mean_Å": 2.82}}, "charge_e": -0.31, "volume_Å³": 17.6, "moment_μB": 0.0, "atoms_near": "C 2.16 0.16 -0.08; C -0.37 -0.06 2.18; Mo -2.41 -0.25 0.39; Mo 1.65 -0.77 1.94; Mo 0.04 2.27 -1.52; Mo 1.64 1.92 1.12; Mo 1.92 -2.03 -0.42; Mo -1.03 -2.17 1.65; Mo 1.83 -0.18 -2.30; Mo -0.94 2.07 1.90; Mo -1.83 0.22 -2.48; C 0.12 0.92 -3.12; C 0.15 3.26 0.46; C -3.02 -1.08 -1.33"}, "at_the_top": {"neighbours": {"C": {"count": 1, "shortest_Å": 2.45, "mean_Å": 2.45}, "Mo": {"count": 9, "shortest_Å": 2.53, "mean_Å": 2.92}}, "charge_e": -0.21, "volume_Å³": 18.0, "moment_μB": 0.5, "cell's_moment_μB": 0.5, "moment's_size_in_each_method_μB": {"r²SCAN": 0.4, "PBEsol": 0.0, "RPBE": 0.0}, "atoms_near": "C 2.07 1.21 0.47; Mo 2.31 -1.01 0.24; Mo -2.07 0.94 1.15; C -2.63 0.07 -0.64; Mo -0.95 -1.09 2.41; Mo 2.07 0.91 -1.79; Mo 1.54 0.37 2.44; Mo 0.08 -2.89 0.29; Mo -1.74 1.46 -1.86; C -0.40 1.04 2.95; C 0.28 2.04 -2.45; C -0.38 -2.66 -1.74; Mo 1.44 -1.91 -2.32; C -1.48 -0.29 -3.03; Mo 0.16 3.33 -0.84"}, "moving_most_across_the_top": "the guest", "at_the_end": {"neighbours": {"C": {"count": 3, "shortest_Å": 2.08, "mean_Å": 2.1}, "Mo": {"count": 11, "shortest_Å": 2.74, "mean_Å": 3.04}}, "charge_e": 0.07, "volume_Å³": 17.0, "moment_μB": 0.0}, "jump_Å": 2.83, "neighbours_left_behind": 7, "other_atoms_that_moved_over_1_Å": [], "band": [[0.0, 0.0], [0.0, 0.04], [0.3, 0.28], [0.8, 0.86], [1.3, 1.09], [1.7, 0.85], [2.3, 0.38], [2.7, -0.28], [2.8, -0.37]], "moved_with_spin": false, "rise_in_the_cell's_pressure_from_start_to_top_GPa": -0.68, "estimated_change_at_a_relaxed_volume_eV": {"barrier": -0.03}}}, {"hop": 4, "cell": 3, "between_sites_of": "Mo", "barrier_eV": {"r²SCAN": 0.28, "PBEsol": 0.32, "RPBE": 0.26}, "end_over_start_eV": {"r²SCAN": -0.16, "PBEsol": -0.3, "RPBE": -0.11}, "substitution_energy_eV": {"r²SCAN": 0.4, "PBEsol": 0.4, "RPBE": 0.37}, "binding_to_the_vacancy_eV": {"r²SCAN": 0.15, "PBEsol": 0.12, "RPBE": 0.19}, "activation_over_the_host's_own_atom_eV": {"r²SCAN": -0.63, "PBEsol": -0.51, "RPBE": -0.54}, "barrier_of_the_host's_own_atom_eV": {"r²SCAN": 0.75, "PBEsol": 0.71, "RPBE": 0.61}, "vacancy's_formation_energy_with_no_guest_eV": {"r²SCAN": 1.33, "PBEsol": 1.71, "RPBE": 1.27}, "log10_of_the_hop's_rate_per_s": {"100 °C": {"r²SCAN": 9.1, "PBEsol": 8.6, "RPBE": 9.4, "spread": 0.8}, "400 °C": {"r²SCAN": 11.0, "PBEsol": 10.8, "RPBE": 11.2, "spread": 0.4}}, "in_r²SCAN": {"with_no_vacancy": {"distance_from_the_site_Å": 0.2, "neighbours": {"C": {"count": 3, "shortest_Å": 2.22, "mean_Å": 2.49}, "Mo": {"count": 10, "shortest_Å": 2.51, "mean_Å": 2.79}}, "charge_e": -0.43, "volume_Å³": 15.5, "moment_μB": 0.0}, "at_the_start": {"neighbours": {"C": {"count": 2, "shortest_Å": 1.99, "mean_Å": 2.02}, "Mo": {"count": 8, "shortest_Å": 2.58, "mean_Å": 2.87}}, "charge_e": -0.11, "volume_Å³": 16.5, "moment_μB": 0.0, "atoms_near": "C 1.08 1.65 -0.25; C -1.02 0.04 1.77; Mo 1.16 -2.30 0.10; Mo -0.67 1.81 -1.78; Mo -2.63 -0.09 0.29; Mo 2.63 0.06 -0.63; Mo -1.05 -2.00 1.87; Mo -1.01 2.12 1.78; C 2.03 -1.53 -1.76; Mo -1.53 -0.59 -2.64; Mo -1.74 -2.74 -0.93; Mo 1.42 -0.04 -3.20; Mo 2.50 2.25 1.23"}, "at_the_top": {"neighbours": {"C": {"count": 2, "shortest_Å": 1.97, "mean_Å": 1.98}, "Mo": {"count": 8, "shortest_Å": 2.48, "mean_Å": 2.87}}, "charge_e": -0.11, "volume_Å³": 17.6, "moment_μB": 0.0, "atoms_near": "C -1.51 -0.05 1.27; C 0.82 1.56 -0.92; Mo 0.66 -2.32 -0.58; Mo 2.36 -0.02 -1.37; Mo -1.45 2.07 1.22; Mo -2.82 -0.18 -0.38; Mo -1.44 -2.15 1.27; Mo -0.92 1.59 -2.28; Mo 2.16 2.13 0.59; Mo -0.49 0.17 3.19; C 1.63 -1.61 -2.42; C 0.27 -3.37 1.22"}, "moving_most_across_the_top": "the guest", "at_the_end": {"neighbours": {"C": {"count": 3, "shortest_Å": 2.13, "mean_Å": 2.27}, "Mo": {"count": 10, "shortest_Å": 2.63, "mean_Å": 2.9}}, "charge_e": -0.1, "volume_Å³": 15.5, "moment_μB": 0.0}, "jump_Å": 2.22, "neighbours_left_behind": 4, "other_atoms_that_moved_over_1_Å": [], "band": [[0.0, 0.0], [0.3, 0.08], [0.7, 0.22], [1.2, -0.05], [1.5, -0.15], [1.9, -0.13], [2.2, -0.2]], "moved_with_spin": false, "rise_in_the_cell's_pressure_from_start_to_top_GPa": 0.28, "estimated_change_at_a_relaxed_volume_eV": {"barrier": 0.01}}}], "run_times": ["r²SCAN relaxations and elastic bands in our DFT code, for a hop into a vacancy, 8 runs (107 atoms): 26 to 39 s each on one H200.", "searches for lower electronic states, and single points in r²SCAN, PBEsol and RPBE, in our DFT code, 13 runs (107 to 108 atoms): 27 to 121 s each on one H200.", "a search for paths on the learned potential PET-MAD-S 1.6, 4 runs (107 atoms): 358 to 768 s each on 4 vCPUs (AMD EPYC, Intel Xeon).", "r²SCAN relaxations in our DFT code, of a guest on the host's site, 4 runs (108 atoms): 124 to 212 s each on 8 vCPUs (AMD EPYC, Intel Xeon).", "r²SCAN relaxation of an element's crystal in our DFT code, 2 runs (1 to 2 atoms): 9 to 12 s each on 8 vCPUs (AMD EPYC).", "PBEsol relaxation of an element's crystal in our DFT code, 2 runs (1 to 2 atoms): 7 to 9 s each on 8 vCPUs (AMD EPYC).", "RPBE relaxation of an element's crystal in our DFT code, 2 runs (1 to 2 atoms): 6 to 8 s each on 8 vCPUs (AMD EPYC).", "searches for lower electronic states, and single points in r²SCAN, PBEsol and RPBE, in our DFT code, 2 runs (108 atoms): 29 to 34 s each on one H100."]}